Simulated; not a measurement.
{"formula": "Y3InS6", "space_group": "Pnnm", "property": "spin–orbit splittings at the band edges", "method": {"name": "r²SCAN with spin–orbit coupling", "program": "dft", "known_error": "In our tests on 11 semiconductors with no atom heavier than tellurium, r²SCAN's split-off energies were typically 5% under the measured ones (in Carrier and Wei, arXiv:cond-mat/0403409), while its gaps are usually too narrow, and its spin splittings have had only one test against measurement (Sakano et al., arXiv:1205.3005)."}, "notes": ["The bands, and so the gap, were made self-consistent with spin–orbit coupling, with no atom moved.", "The crystal has an inversion, which with time reversal keeps every level twofold, so no band's spins are split.", "The remaining notes are on the crystal's structure and ground state.", "The gap in r²SCAN is typically 20 to 30% too narrow, by our tests."], "structure": {"cell": {"a": 13.51, "b": 16.473, "c": 3.847}, "sites": [["Y", "4g", 0.2488, 0.1073, 0], ["Y", "4g", 0.3105, 0.8543, 0], ["Y", "4g", 0.4612, 0.2757, 0], ["In", "2a", 0, 0, 0], ["In", "2c", 0, 0.5, 0], ["S", "4g", 0.1116, 0.8824, 0], ["S", "4g", 0.1126, 0.2539, 0], ["S", "4g", 0.1821, 0.713, 0], ["S", "4g", 0.1919, 0.4796, 0], ["S", "4g", 0.404, 0.5861, 0], ["S", "4g", 0.4805, 0.1047, 0]], "relaxed_in": "r²SCAN", "starting_structure": "a calculated one from the Materials Cloud three-dimensional crystals database, as copied in the data set Massive Atomic Diversity"}, "values": {"r²SCAN_gap_without_the_coupling_eV": 1.38, "r²SCAN_gap_with_the_coupling_eV": 1.38, "valence_top_at": "Γ", "conduction_bottom_at": "Γ", "valence_spin_splitting_meV": 0, "valence_spin_splitting_coefficient_α_eV_Å": 0, "conduction_spin_splitting_meV": 0, "conduction_spin_splitting_coefficient_α_eV_Å": 0}, "ground_state": {"method": "r²SCAN", "program": "dft", "energy_above_hull_meV_per_atom": 12, "magnetic_order": "none"}, "notes_on_the_results": {"notes": ["Without the coupling, neither edge is a threefold level that lies clear of the other bands, so no split-off energy is given."]}, "run_times": {"this_property": ["r²SCAN+SOC single point with band energies (40 atoms, 12 k-points, with a search for the band edges over many further k-points): 94 s on 16 vCPUs (AMD EPYC)."]}}